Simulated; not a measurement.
{"material": "amorphous Ge₃₉Se₆₁", "family": "infrared chalcogenide glasses", "design": {"base": "Ge", "second": "Se", "second_percent": 61, "third": null, "third_percent": 0, "fourth": null, "fourth_percent": 0}, "nominal_atomic_percent": {"Ge": 39.0, "Se": 61.0}, "method": "One cell of this glass, which learned potentials quenched from the melt and DFT then relaxed. One cell's values scatter about the glass's. The melts were cooled under a load, which was chosen to bring six trial glasses near their measured densities. So fast a quench leaves more disorder than a real glass has, and the composition may really crystallise or unmix. VASP then calculated the cells in r²SCAN+rVV10 at one k-point, without spin. A cell counts as relaxed if no force is over 0.15 eV/Å. A learned potential proposes how the ions follow a strain or a field, and directions in which it slides are pinned. That can leave one cell's modulus a fifth too high. The moduli are Voigt's averages, an upper bound. Neighbours are counted within 0.4 Å of the sum of their covalent radii but not across four-membered rings, and their means are over the atoms. The mean bond length averages each kind of bond's median. The formation energy is from the elements' crystals and molecules, whose runs had their own cutoff and k-meshes, with no correction. The electrons' responses are plain r²SCAN's. The spectrum is of independent electrons on a finer mesh, with the empty bands raised by HSE06's shift. Tauc's line is fitted where α is 100,000 to 400,000 per cm. The index is at 1550 nm, from that spectrum alone. The index leaves out the defects' absorption, below the Tauc gap or under 0.25 eV in r²SCAN. A nearly gapless cell's index can be a fifth from the others'.", "check_against_measurements": {"summary": "Against measurements on chalcogenide films and glasses, this method's mean error, and its root-mean-square error in a change, were: density 3% low and 4% (32 cases, and 1 with no value); Young's modulus 14% low and 20% (32 cases); index 7% high and 11% (18 cases); dielectric constant κ 4% high and 24% (8 cases, and 2 with no value); Tauc gap 22% low and 29% (27 cases). Over amorphous materials of all sorts, they were 1% high and 2% for 50 bond lengths, and 1% high and 13% for 53 coordination numbers. Between like materials the Tauc gap did no better than predicting no change. There were too few cases to judge dielectric constant κ. No formation energy or thermal conductivity was compared.", "properties": {"density": {"bar": "met", "least_change_taken_as_resolved": "10%"}, "Young's modulus": {"bar": "missed, with an error in a change of 20%, against a bar of 13% and 44% for predicting no change", "least_change_taken_as_resolved": "22%"}, "refractive index": {"bar": "missed, with an error in a change of 11%, against a bar of 3.5% and 22% for predicting no change", "least_change_taken_as_resolved": "13%"}, "mean bond length": {"bar": "missed, with an error in a change of 2.7% among films, against a bar of 2% and 22% for predicting no change", "least_change_taken_as_resolved": "4%"}, "mean coordination number": {"bar": "missed, with an error in a change of 13% (15% among films), against a bar of 10% and 69% for predicting no change", "least_change_taken_as_resolved": "17%"}}, "failed": {"Tauc gap, between like materials": "an error in a change of 29%, against a bar of 9% and 24% for predicting no change"}}, "atoms_in_the_cell": {"Ge": 39, "Se": 61}, "density_g_per_cm3": 4.406, "youngs_modulus_gpa": 20.72, "mean_coordination": 2.74, "mean_bond_length_angstrom": 2.406, "formation_energy_ev_per_atom": -0.186, "bulk_modulus_gpa": 15.417, "shear_modulus_gpa": 8.119, "failures": [], "structure_from_the_learned_potential": {"cubic_cell_side_angstrom": 14.147, "positions_angstrom": {"Ge": [[3.644, 9.412, 6.307], [9.493, 7.213, 0.138], [0.873, 0.533, 8.236], [6.359, 5.552, 1.807], [1.76, 4.967, 1.695], [0.667, 13.694, 11.684], [7.667, 2.154, 1.841], [3.545, 7.664, 9.007], [13.031, 3.833, 7.277], [1.972, 11.392, 9.459], [6.09, 8.643, 13.674], [10.767, 7.378, 7.546], [7.831, 2.023, 12.271], [8.268, 12.679, 11.027], [11.912, 12.473, 6.674], [5.096, 8.714, 2.999], [7.326, 2.36, 5.502], [5.179, 6.359, 10.494], [2.041, 4.956, 12.179], [10.629, 12.46, 3.556], [1.185, 6.535, 7.138], [9.752, 9.914, 5.342], [13.667, 2.564, 10.826], [13.562, 2.07, 0.21], [2.901, 7.015, 0.817], [10.655, 10.366, 13.182], [11.721, 7.193, 10.821], [10.091, 10.041, 8.902], [6.998, 3.587, 8.934], [2.032, 12.605, 5.829], [4.422, 1.289, 6.347], [6.26, 13.507, 14.139], [0.756, 0.162, 3.158], [10.615, 13.689, 1.262], [3.417, 11.422, 12.981], [14.06, 4.904, 4.194], [0.239, 12.324, 0.553], [12.809, 7.732, 14.036], [7.597, 0.23, 8.258]], "Se": [[4.512, 9.818, 8.45], [6.602, 12.3, 9.51], [6.834, 9.512, 1.574], [1.681, 1.653, 10.725], [8.695, 5.871, 1.92], [5.289, 3.428, 5.309], [14.034, 13.687, 5.827], [1.885, 7.271, 12.822], [12.411, 1.193, 12.243], [7.774, 4.115, 11.165], [5.366, 6.461, 3.741], [8.076, 8.012, 12.537], [3.094, 13.051, 7.91], [1.229, 10.574, 13.369], [2.5, 3.555, 14.089], [11.394, 5.236, 8.326], [8.691, 10.886, 7.226], [12.191, 9.228, 8.072], [3.516, 6.936, 6.509], [0.287, 11.876, 2.815], [5.389, 10.111, 4.87], [2.958, 9.061, 1.988], [11.953, 10.683, 4.75], [5.674, 1.102, 12.658], [10.452, 11.718, 10.511], [4.301, 12.409, 0.772], [8.572, 11.085, 3.698], [1.219, 4.203, 7.579], [8.894, 2.802, 3.747], [9.298, 7.818, 9.479], [1.295, 0.3, 0.381], [5.13, 6.396, 14.0], [12.551, 3.281, 5.028], [5.653, 3.344, 1.452], [8.712, 3.056, 7.322], [3.228, 13.691, 4.17], [11.12, 5.948, 13.077], [13.921, 12.786, 9.444], [5.617, 1.691, 9.01], [9.719, 7.517, 5.432], [13.921, 4.855, 11.377], [9.197, 2.394, 0.043], [12.212, 1.163, 2.08], [12.473, 2.045, 8.75], [2.158, 4.146, 3.893], [3.631, 4.406, 10.554], [12.544, 9.254, 11.98], [10.845, 8.835, 1.234], [7.911, 11.996, 13.282], [1.529, 10.257, 5.737], [12.104, 12.376, 13.843], [13.858, 7.013, 5.356], [1.089, 7.919, 9.038], [6.597, 0.087, 5.75], [6.206, 5.698, 8.33], [6.977, 14.068, 2.189], [13.547, 5.337, 1.911], [4.811, 9.714, 12.015], [10.515, 14.014, 5.386], [3.261, 12.881, 11.146], [9.18, 0.723, 10.826]]}}, "structure_relaxed_by_dft": {"cubic_cell_side_angstrom": 14.232, "positions_angstrom": {"Ge": [[3.637, 9.393, 6.369], [9.505, 7.164, 0.105], [0.881, 0.638, 8.174], [6.398, 5.552, 1.674], [1.932, 5.153, 1.825], [0.643, 13.798, 11.656], [7.616, 2.033, 1.755], [3.671, 8.191, 9.73], [13.118, 4.009, 7.369], [1.928, 11.521, 9.298], [6.25, 9.266, 14.048], [10.762, 7.443, 7.557], [7.845, 1.958, 12.239], [8.358, 12.723, 11.101], [12.181, 12.538, 6.842], [5.297, 8.616, 3.138], [7.339, 2.143, 5.448], [5.296, 6.287, 10.564], [2.026, 5.029, 12.388], [10.902, 12.695, 3.769], [1.36, 6.723, 7.404], [9.893, 10.1, 5.391], [13.743, 2.63, 10.874], [13.696, 2.191, 0.14], [3.161, 7.078, 0.865], [10.662, 10.287, 13.433], [11.687, 7.164, 10.839], [10.13, 10.075, 9.017], [6.921, 3.508, 8.903], [2.072, 12.698, 5.76], [4.316, 1.093, 6.046], [6.176, 13.519, 14.064], [0.726, 0.411, 2.974], [10.749, 13.802, 1.422], [3.27, 11.312, 12.714], [0.031, 5.135, 4.376], [0.221, 12.495, 0.517], [12.809, 7.488, 14.026], [7.56, 0.165, 8.306]], "Se": [[4.436, 10.114, 8.461], [6.638, 12.32, 9.647], [7.272, 9.177, 2.05], [1.675, 1.703, 10.77], [8.762, 5.65, 1.763], [5.317, 3.168, 5.019], [14.157, 13.784, 5.783], [1.828, 7.291, 13.122], [12.459, 1.316, 12.338], [7.801, 4.053, 11.116], [5.352, 6.282, 3.67], [8.221, 8.311, 12.766], [3.084, 13.255, 7.858], [1.073, 10.692, 13.405], [2.514, 3.639, 0.059], [11.297, 5.255, 8.296], [8.868, 11.07, 7.312], [12.225, 9.254, 8.176], [3.488, 7.016, 6.393], [0.251, 12.187, 2.81], [5.522, 9.949, 5.062], [3.23, 9.134, 2.019], [12.135, 10.767, 4.872], [5.669, 1.018, 12.545], [10.513, 11.634, 10.744], [4.311, 12.187, 0.442], [8.811, 11.389, 3.774], [1.171, 4.391, 7.887], [8.958, 2.417, 3.666], [9.294, 7.843, 9.531], [1.347, 0.35, 0.322], [5.325, 6.648, 14.04], [12.747, 3.454, 5.098], [5.694, 3.336, 1.274], [8.653, 3.026, 7.265], [3.349, 13.725, 4.083], [11.004, 5.844, 13.002], [13.926, 13.037, 9.427], [5.589, 1.603, 9.02], [9.745, 7.687, 5.439], [13.967, 4.887, 11.61], [9.189, 2.185, 14.191], [12.368, 1.301, 2.058], [12.551, 2.157, 8.771], [2.238, 4.285, 4.026], [3.512, 4.565, 10.638], [12.498, 9.192, 12.093], [11.013, 8.609, 1.294], [8.003, 12.129, 13.387], [1.573, 10.357, 5.707], [12.142, 12.479, 14.002], [13.952, 7.14, 5.709], [1.193, 8.057, 9.341], [6.573, 14.122, 5.813], [5.906, 5.523, 8.279], [6.719, 14.088, 2.069], [13.837, 5.739, 2.11], [4.358, 9.405, 11.815], [10.749, 14.181, 5.668], [3.148, 12.984, 11.072], [9.264, 0.677, 10.825]]}}, "run_times": ["melt and quench on a learned NEP in LAMMPS, and an anneal on PET-MAD-S 1.6, 6 runs (100 atoms): 710 to 750 s each on 4 vCPUs (Intel Xeon).", "r²SCAN+rVV10 relaxation in VASP, 6 runs (100 atoms): 349 to 3,459 s each on 16 vCPUs (AMD EPYC, Intel Xeon).", "r²SCAN response to a field in VASP, 4 runs (100 atoms): 1,932 to 2,663 s each on 16 vCPUs (AMD EPYC).", "r²SCAN+rVV10 force constants in VASP, 4 runs (100 atoms): 472 to 861 s each on 16 vCPUs (AMD EPYC, Intel Xeon).", "r²SCAN+rVV10 elastic constants in VASP, 6 runs (100 atoms): 705 to 1,176 s each on 16 vCPUs (AMD EPYC, Intel Xeon).", "HSE06 levels in VASP, 4 runs (100 atoms): 139 to 193 s each on 16 vCPUs (AMD EPYC, Intel Xeon).", "r²SCAN optical spectrum in VASP, 4 runs (100 atoms): 333 to 849 s each on 16 vCPUs (AMD EPYC, Intel Xeon)."]}